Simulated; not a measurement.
{"formula": "Mg3RhPd", "space_group": "Cmcm", "property": "relaxed structure and formation energy", "method": {"name": "r²SCAN", "program": "dft", "known_error": "On alloys and other crystals with few anions or none in our tests, it missed measured formation enthalpies by 0.05 eV per atom and volumes by 1.5% on average. Its competing phases and elements may have used any of our builds. Put on one zero, their energies agreed within 0.13 meV per atom in nine of ten, but about one magnetic run in fifty ended in another state."}, "notes": ["A learned potential took the relaxation's first steps, and DFT finished it. No distortion of lower symmetry was looked for, except any that an order of spins or orbitals brings, so the crystal may be unstable against one.", "The hull is built from a list of measured and predicted phases of these elements, in the same method. Most of those were relaxed by a learned potential and then loosely by DFT, which in a few left the potential's cell as it was.", "In our tests the cohesive energies of 22 transition metals missed by 0.4 eV per atom on average, and a compound carries its elements' errors in proportion.", "The states at the Fermi level are averaged over about 0.1 eV.", "A label such as Mg1 counts that element's sites, in the structure's order.", "The formation energy is relative to hcp Mg, fcc Rh and fcc Pd (ferromagnetic in r²SCAN, unlike the real metal; the moments lower that metal by about 10 meV per Pd atom).", "Our list of phases has no other structure of this formula, so none was compared."], "values": {"formation_energy_eV_per_atom": -0.541, "energy_above_hull_meV_per_atom": 7, "cohesive_energy_eV_per_atom": 3.48, "band_gap_eV": 0.0, "states_at_fermi_level_per_eV_per_atom": 0.26, "unenhanced_sommerfeld_coefficient_mJ_per_K2_per_mol_of_atoms": 0.6, "density_g_per_cm3": 5.71, "volume_Å3_per_atom": 16.41, "magnetic_order": "none", "dimensions_of_bonding": 3, "is_polar": false, "nearest_neighbours_Å": {"Mg–Rh": 2.64, "Mg–Pd": 2.66}, "neighbours": {"Mg1": "2 Rh at 2.66 Å, 2 Pd at 2.68 Å and 9 Mg (1 at 3.06, 2 at 3.11 and 6 at 3.14 Å)", "Mg2": "4 Pd (2 at 2.71 and 2 at 2.72 Å), 4 Rh (2 at 2.73 and 2 at 2.74 Å) and 6 Mg (1 at 3.04, 1 at 3.06 and 4 at 3.14 Å)", "Mg3": "2 Rh at 2.64 Å, 2 Pd at 2.66 Å and 9 Mg (1 at 3.04, 6 at 3.14 and 2 at 3.17 Å)", "Rh": "8 Mg at 2.64 to 2.74 Å and 5 Pd (4 at 3.14 and 1 at 3.17 Å)", "Pd": "8 Mg at 2.66 to 2.72 Å and 5 Rh (4 at 3.14 and 1 at 3.17 Å)"}, "lowest_mixture_of_other_formulas": [{"formula": "Mg2Rh", "space_group": "I4/mmm", "share_of_atoms": 0.4, "formation_energy_eV_per_atom": -0.429, "structure_is_from": "the Materials Project"}, {"formula": "Mg3RhPd2", "space_group": "Cmmm", "share_of_atoms": 0.4, "formation_energy_eV_per_atom": -0.676, "structure_is_by_analogy": true}, {"formula": "Mg2Pd", "space_group": "Fd-3m", "share_of_atoms": 0.2, "formation_energy_eV_per_atom": -0.528, "structure_is_from": "the Materials Project"}], "energy_above_that_mixture_meV_per_atom": 7}, "structure": {"cell": {"a": 4.442, "b": 16.639, "c": 4.441}, "sites": [["Mg", "4c", 0, 0.0655, 0.25], ["Mg", "4c", 0, 0.2496, 0.25], ["Mg", "4c", 0, 0.4322, 0.25], ["Rh", "4c", 0, 0.8464, 0.25], ["Pd", "4c", 0, 0.6558, 0.25]], "relaxed_in": "r²SCAN", "before_relaxation": {"source": "a calculated one from the Alexandria database", "space_group": "Cmcm", "cell": {"a": 4.481, "b": 16.76, "c": 4.475}, "sites": [["Mg", "4c", 0, 0.0649, 0.25], ["Mg", "4c", 0, 0.2496, 0.25], ["Mg", "4c", 0, 0.4328, 0.25], ["Rh", "4c", 0, 0.8469, 0.25], ["Pd", "4c", 0, 0.6554, 0.25]]}}, "notes_on_the_results": {"notes": ["The relaxed crystal is itself among the listed phases, one from Alexandria.", "No lower state came from starting with parallel or opposed spins."]}, "run_times": {"relaxation_and_ground_state": ["The learned potential PET-MAD, first guess at the structure, which DFT may not use (10 atoms): 12 s on 4 vCPUs (AMD EPYC).", "r²SCAN single point, 10 runs (10 atoms): from 7 s (224 k-points, light settings) to 29 s (224 k-points, spin-polarised, light settings) on 4 vCPUs (AMD EPYC), summing to 2.6 min.", "r²SCAN single point, 4 runs (20 atoms, spin-polarised, light settings): from 12 s (112 k-points) to 28 s (144 k-points) on 16 vCPUs (AMD EPYC), summing to 80 s.", "r²SCAN relaxation, 2 runs (10 atoms): 13 s (280 k-points, 5 steps) and 14 s (512 k-points, 4 steps) on 16 vCPUs (AMD EPYC).", "r²SCAN single point with band energies (10 atoms, 280 k-points, bands at 238 k-points): 9 s on 16 vCPUs (AMD EPYC).", "Together these used 42 vCPU-minutes."]}}